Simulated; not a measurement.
{"formula": "CsSnI3", "space_group": "Pnma", "property": "the gap and the moments in HISS, a hybrid with two range separations", "method": {"name": "a middle-range hybrid, starting from the crystal as relaxed in r²SCAN+rVV10", "program": "dft", "run_in": "HISS", "in_general": "HISS has exact exchange only at middle range (Lucero et al., 2012). Spin–orbit coupling and zero-point motion are left out. Allowing for those, in our tests it usually beat HSE06 in main-group semiconductors above 1.5 eV (tetrahedral ones mostly within 0.3), copper and silver halides, and wide-gap ionic crystals, though there it stays too narrow. Narrower gaps were too wide, and transition-metal oxides' by up to 3 eV. The DFT code gives the levels and the moments, and our own scripts find the band edges among them.", "caveats": ["Spin–orbit coupling, which is left out, may narrow this gap. In our tests on 207 iodides, pooled over methods from PBE and r²SCAN to hybrids and G₀W₀, it took 0.2 eV off the gap in the median, and up to 0.5.", "The authors of HISS fitted its three parameters partly to the band gaps of a small set of solids, and this crystal may have been among them.", "Two forms have this group. This is the black perovskite, and the yellow form is calculated apart."]}, "notes": ["The DFT code calculated the crystal as relaxed in r²SCAN+rVV10, with no atom moved, in HISS, which has exact exchange only at middle range, on PBE: at most 36%, where two electrons are 0.8 Å apart, and none where they meet or are far apart."], "values": {"band_gap_by_HISS_in_eV": 1.17, "excess_of_the_least_direct_gap_over_the_band_gap_by_HISS_in_eV": 0}, "structure": {"cell": {"a": 8.816, "b": 12.326, "c": 8.381}, "sites": [["Cs", "4c", 0.07, 0.25, 0.526], ["Sn", "4a", 0, 0, 0], ["I", "4c", 0.0018, 0.25, 0.0623], ["I", "8d", 0.1992, 0.5311, 0.3055]], "relaxed_in": "r²SCAN+rVV10", "starting_structure": "a calculated one from the Materials Project"}, "notes_on_the_results": {"notes": ["Band gap (HISS): 1.17 eV, direct, at Γ. Spin–orbit coupling, which is left out, may narrow this gap. In our tests on 207 iodides, pooled over methods from PBE and r²SCAN to hybrids and G₀W₀, it took 0.2 eV off the gap in the median, and up to 0.5. r²SCAN+rVV10's own gap is 0.81 eV, and direct."]}, "run_times": {"this_calculation": ["HISS single point with band energies (20 atoms, 12 k-points, bands at 4 k-points): 3.0 min on 32 vCPUs (AMD EPYC)."]}}